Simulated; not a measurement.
{"series": "Loss of H from InHₙI₃₋ₙ as a radical, in the gas", "what_changes": "the number of H ligands, n", "about": "These values are gathered from the members' own records, and the series may have further members that aren't given here. A pair of members is compared in the methods that have both. The methods disagree on it if two put it in opposite orders, each by more than any stated margin, and it's otherwise too close to tell if one is within that margin. Signs are counted likewise. A percentage is null where the mean size is within the margin. Agreement between methods doesn't show that they're right.", "quantities": [{"quantity": "the reaction's enthalpy at 298 K, in kJ/mol", "methods_and_checks": ["Single points, in Gaussian bases, on PBE0-D3(BJ) structures, with shared vibrational and spin–orbit terms. CCSD(T) is in a triple-zeta basis, with MP2's correction to quadruple zeta. A member may never have been made. The check that follows covers only the members that are marked as within it. On 36 measured main-group bond enthalpies (nearly all to H, halogens or alkyls, and none of them to Ga or In), ωB97M-V is off by a mean of 10 kJ/mol (3.1%), and passes the marks that were set beforehand."], "members": [{"member": "InHI2", "ωB97M-V": 270.3, "PBE0-D3(BJ)": 251.7, "r²SCAN-D4": 253.3, "ωB97M(2)": 269.4, "CCSD(T)": 266.4}, {"member": "InH2I", "ωB97M-V": 288.9, "PBE0-D3(BJ)": 271.7, "r²SCAN-D4": 272.1, "ωB97M(2)": 287.0, "CCSD(T)": 285.8}, {"member": "InH3", "ωB97M-V": 303.3, "PBE0-D3(BJ)": 288.2, "r²SCAN-D4": 289.4, "ωB97M(2)": 301.5, "CCSD(T)": 301.3}], "agreement": {"margin": 4.0, "all methods": {"on_each_member's_sign": {"agree": 3, "disagree": 0}, "on_each_pair's_order": {"agree": 3, "disagree": 0}}, "PBE0-D3(BJ) against ωB97M-V": {"on_each_member's_sign": {"agree": 3, "disagree": 0}, "on_each_pair's_order": {"agree": 3, "disagree": 0}, "mean_difference": -17.0, "mean_absolute_difference_as_percent_of_the_mean_size": 5.9, "mean_absolute_difference_in_changes_between_members_as_percent_of_their_mean_size": 10.6}, "r²SCAN-D4 against ωB97M-V": {"on_each_member's_sign": {"agree": 3, "disagree": 0}, "on_each_pair's_order": {"agree": 3, "disagree": 0}, "mean_difference": -15.9, "mean_absolute_difference_as_percent_of_the_mean_size": 5.5, "mean_absolute_difference_in_changes_between_members_as_percent_of_their_mean_size": 9.4}, "ωB97M(2) against ωB97M-V": {"on_each_member's_sign": {"agree": 3, "disagree": 0}, "on_each_pair's_order": {"agree": 3, "disagree": 0}, "mean_difference": -1.53, "mean_absolute_difference_as_percent_of_the_mean_size": 0.5, "mean_absolute_difference_in_changes_between_members_as_percent_of_their_mean_size": 3.0}, "CCSD(T) against ωB97M-V": {"on_each_member's_sign": {"agree": 3, "disagree": 0}, "on_each_pair's_order": {"agree": 3, "disagree": 0}, "mean_difference": -3.0, "mean_absolute_difference_as_percent_of_the_mean_size": 1.0, "mean_absolute_difference_in_changes_between_members_as_percent_of_their_mean_size": 5.8}}}, {"quantity": "the length of the bond that breaks, in Å", "methods_and_checks": ["Relaxed in PBE0-D3(BJ), in the DFT code. On 33 measured gas-phase bond lengths, PBE0-D3(BJ) is off by a mean of 0.009 Å (0.5%), and passes the marks that were set beforehand."], "members": [{"member": "InHI2", "PBE0-D3(BJ)": 1.706}, {"member": "InH2I", "PBE0-D3(BJ)": 1.71}, {"member": "InH3", "PBE0-D3(BJ)": 1.725}]}]}